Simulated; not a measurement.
{"formula": "Ru3Sn7", "space_group": "Im-3m", "property": "relaxed structure and ground state", "method": {"name": "rev-vdW-DF2", "program": "VASP 6.6.1", "in_general": "The crystal is relaxed with density functional theory in VASP, a plane-wave PAW code, using rev-vdW-DF2, a nonlocal van der Waals functional, with spin. DFT starts from a learned potential's guess (PET-MAD or PET-OMat) where that lies near the starting structure, and from the starting structure too where the guess goes far. A few collinear magnetic orders are tried wherever a moment survives, and the relaxation keeps the starting symmetry unless such an order lowers it. All this is at 0 K, for perfectly ordered crystals, without zero-point energy, spin–orbit coupling or a Hubbard U. VASP gives the energies, forces and stresses, and our own optimiser moves the atoms and the cell, with the stress corrected for the finite cutoff."}, "values": {"volume_Å3_per_atom": 20.91, "density_g_per_cm3": 9.0, "formation_energy_eV_per_atom": -0.192, "band_gap_eV": 0.0, "magnetic_order": "none"}, "structure": {"cell": {"a": 9.423}, "sites": [["Ru", "12e", 0.345, 0, 0], ["Sn", "12d", 0.25, 0, 0.5], ["Sn", "16f", 0.1608, 0.1608, 0.1608]], "relaxed_in": "rev-vdW-DF2", "starting_structure": "a measured one from the Crystallography Open Database", "before_relaxation": {"space_group": "Im-3m", "cell": {"a": 9.353}, "sites": [["Ru", "12e", 0.3451, 0, 0], ["Sn", "12d", 0.25, 0, 0.5], ["Sn", "16f", 0.1611, 0.1611, 0.1611]]}}, "measured": ["Measured at an unlisted temperature: a = 9.353 Å (Eriksson and Lanner, Acta Crystallographica E, 2001; COD 2200583). The relaxed volume is 2.3% larger. In the measured cell, the relaxed fractional coordinates put every atom within 0.01 Å of its measured place."], "notes_on_the_results": {"notes": ["Relaxed Ru₃Sn₇: space group Im-3m, 20 atoms in the primitive cell, 20.91 Å³ per atom, 9.00 g/cm³", "Neighbours: Ru has 8 Sn (4 at 2.76 and 4 at 2.77 Å) and 1 Ru at 2.92 Å. Sn1 has 4 Ru at 2.77 Å and 4 Sn at 3.33 Å. Sn2 has 3 Ru at 2.76 Å and 4 Sn (1 at 2.91 and 3 at 3.03 Å).", "Formation energy: −0.192 eV per atom, from hcp Ru (space group P6_3/mmc) and grey Sn (space group Fd-3m).", "Magnetism: no moments. No lower state came from starting with parallel spins.", "Band gap (rev-vdW-DF2): none, so it is a metal. The density of states at the Fermi level, averaged over about 0.1 eV, is 0.41 per eV per atom."]}, "run_times": {"this_calculation": ["VASP, rev-vdW-DF2 single point, 5 runs (20 atoms): from 90 s (4×4×4 k-mesh, light settings) to 3.1 min (4×4×4 k-mesh, spin-polarised, light settings) on 32 vCPUs, summing to 12 min.", "The learned potential PET-OMat, finite-difference Hessian to precondition DFT's relaxation (20 atoms): 8 s on 4 vCPUs (Intel Xeon).", "VASP, rev-vdW-DF2 relaxation (20 atoms, 3×3×3 k-mesh, 3 steps): 3.2 min on 32 vCPUs (AMD EPYC).", "VASP, rev-vdW-DF2 single point with band energies (20 atoms, 5×5×5 k-mesh, bands at 32 k-points): 6.9 min on 32 vCPUs (Intel Xeon).", "Together these used 12 vCPU-hours."]}}